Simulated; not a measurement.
{"material": "amorphous SiO₂/largely crystalline HfO₂ with an oxide layer of 75% Nb and 25% Sc", "family": "dipole layers between amorphous silica and largely crystalline hafnia", "design": {"dopant": "Sc", "codopant": "Nb", "share": 75}, "added_cations_1e14_per_cm2": {"Nb": 5.44, "Sc": 1.81}, "method": "Learned potentials made this structure. NEP89 quenched the two films, and PET-MAD relaxed them, and then, with every mass set to 25 u, melted the middle of the stack at 5000 K, held it at 3200 K for 4.5 ps, cooled it to 1400 K in 9 ps and then to 100 K, and relaxed it. r²SCAN at 500 eV (PAW, Γ point, dipole correction) then relaxed it for up to 12 steps, towards 0.12 eV/Å. Atoms tagged 0 stayed where the potentials put them, and those tagged 2 moved as one body. The undoped stacks' and crystalline oxides' values were calculated beforehand in the DFT code, with the same PAW files. A threshold shift is the vacuum step of a blank, which is the same stack with a layer of HfO₂, less this stack's.", "check_against_measurements": "This method missed its check: for six elements, differences between mean shifts were 0.32 V off, where 0.25 was allowed and predicting no change gives 0.44. That supports a large change's direction, and not its size. The other quantities are unchecked. No measured shift was compared for Nb. Measured with Sc alone, in other stacks: −0.05 V for a whole film of its oxide, with fixed charge taken out (Adachi et al., ECS Transactions 11(4), 157, 2007).", "limits": "There is no silicon channel, gate metal or fixed charge, and the layer was put at the interface by hand. The potentials have no explicit long-range electrostatics. PET-MAD's energies favour large dipoles more than r²SCAN's do, so it probably exaggerates differences between layers. The slab's free faces can set its gap. The melt's height is fixed by an assumed volume for each oxide, which the added thickness mostly repeats.", "note": "This is one small glass. Its step scatters from glass to glass by 0.6 to 1.2 V, depending on the layer, so only the mean of many is a prediction. A state's shares are as the DFT code divides it among the atoms, and another division would give other shares.", "zero_of_the_shifts": "The blank only adds HfO₂ to HfO₂, which should shift nothing, yet its vacuum step lies 0.26 ± 0.05 V from that of the stack with no layer, for an unknown cause. So the zero of these shifts is unsure by about that much, and those from the blank were mostly more negative than the measured ones. This layer's mean shift is negative from the blank and positive from the stack with no layer, so the calculation doesn't show which way it moves a threshold.", "threshold_shift_of_all_cells_V": {"mean": -0.205, "standard_error": 0.066, "cells": 126, "mean_from_the_stack_with_no_layer": 0.056}, "r2SCAN": {"vacuum_step_hafnia_less_silica_eV": -2.034, "slab_gap_eV": 3.642, "highest_filled_state_shares": {"O": 0.94, "Si": 0.01, "Hf": 0.02, "Nb": 0.01, "Sc": 0.02}, "lowest_empty_state_shares": {"O": 0.33, "Si": 0.0, "Hf": 0.09, "Nb": 0.58, "Sc": 0.0}, "threshold_shift_V": 0.18, "largest_force_left_eV_per_angstrom": 0.116, "dopants": {"Nb": {"effective_coordination_number": 4.54, "oxygen_bond_angstrom": 1.911, "share_of_its_oxygens_on_Si": 0.22, "share_of_its_oxygens_on_Hf": 0.56}, "Sc": {"effective_coordination_number": 4.66, "oxygen_bond_angstrom": 2.055, "share_of_its_oxygens_on_Si": 0.3, "share_of_its_oxygens_on_Hf": 0.4}}, "Si_O_Si_bridges": 43, "oxygens_on_one_Si": 10, "O_O_bonds": 0}, "structure_from_the_learned_potentials": {"cell_angstrom": [10.5, 10.5, 30.0], "elements": "O O O O O O O O O O Si O O Si O Si O Si Si Si O O Si O Si Si O O O O O O O O O Si Si Si Si O O O O Si Si Si Si O O O O O O Si O Si Si Si O Si Si O O O Si O O O O O O O Hf O O Hf O O O Hf Hf O Hf O Hf Hf Hf Hf O Hf O O Hf O O O Hf Hf Hf O O O O O O O O O O O O Hf Hf O Hf Hf O O O Hf O O Hf O O O O O Hf O O O O O O Hf O O Hf O O O O Hf O O O Nb O O O O O O Sc O Nb Nb O O Sc O O Nb O O O O Nb Nb", "tags": "00000010100110011001011100111000000101111111001101010010101110101011111111121122221111221121212211222221111222121122121111112121212212212211222211111111111111111111111111", "positions_angstrom": [[5.554, 1.892, 6.422], [6.562, 4.452, 5.914], [10.26, 9.547, 7.859], [0.335, 1.472, 8.978], [4.855, 10.169, 7.786], [3.696, 0.195, 5.446], [8.042, 3.744, 9.729], [0.95, 10.071, 5.532], [1.972, 9.819, 12.623], [6.982, 8.707, 7.887], [5.445, 3.518, 6.716], [5.343, 6.839, 15.457], [2.243, 2.509, 12.001], [2.313, 3.588, 6.35], [0.058, 5.784, 8.125], [3.5, 7.19, 9.8], [2.791, 5.047, 12.691], [0.138, 5.9, 6.51], [1.889, 1.726, 8.582], [6.955, 3.563, 16.222], [4.656, 7.613, 8.691], [2.059, 7.088, 9.071], [3.236, 8.771, 12.618], [7.838, 1.947, 11.598], [2.177, 0.62, 5.906], [10.296, 10.442, 9.188], [7.806, 4.49, 12.267], [0.744, 9.753, 10.325], [10.034, 3.249, 11.443], [8.821, 9.131, 5.829], [3.919, 3.954, 6.258], [5.776, 3.847, 8.306], [0.394, 7.495, 6.16], [2.238, 0.575, 7.514], [6.264, 9.827, 5.646], [5.593, 10.174, 11.638], [7.304, 8.705, 6.274], [3.634, 2.17, 11.173], [0.766, 6.186, 9.494], [5.725, 3.836, 17.28], [10.288, 8.35, 12.45], [6.443, 5.693, 10.267], [3.244, 8.091, 11.144], [4.15, 5.05, 11.8], [7.601, 5.665, 6.356], [6.919, 4.729, 9.11], [8.439, 0.46, 11.473], [4.746, 9.353, 12.755], [7.612, 5.646, 7.978], [3.887, 5.753, 10.372], [9.173, 5.46, 5.909], [9.851, 0.327, 12.294], [2.057, 3.175, 7.897], [10.387, 9.056, 6.316], [8.817, 0.069, 9.916], [5.102, 0.3, 6.302], [6.91, 5.808, 11.803], [5.566, 8.991, 8.652], [1.244, 4.954, 10.435], [0.496, 9.709, 11.94], [8.459, 3.364, 11.233], [7.103, 7.134, 5.819], [2.938, 5.535, 15.806], [1.957, 2.213, 5.483], [9.62, 7.026, 11.833], [1.336, 4.87, 6.0], [5.655, 9.484, 10.173], [7.965, 7.037, 11.832], [4.736, 1.048, 11.556], [10.102, 6.98, 10.289], [3.013, 1.702, 9.746], [7.158, 10.156, 12.077], [5.161, 2.983, 18.972], [6.652, 9.288, 18.736], [9.862, 3.722, 19.715], [1.299, 7.118, 23.022], [6.399, 6.781, 18.898], [6.599, 1.435, 18.671], [8.298, 5.753, 24.498], [10.049, 4.453, 24.127], [4.801, 1.869, 23.025], [4.801, 5.75, 24.494], [10.308, 5.572, 20.387], [2.926, 2.693, 15.382], [1.528, 4.125, 15.612], [8.22, 7.936, 19.12], [6.547, 9.702, 24.124], [6.551, 4.457, 24.125], [4.852, 6.96, 20.946], [6.526, 0.208, 20.329], [6.547, 8.23, 22.732], [8.38, 6.979, 14.334], [1.298, 1.868, 23.026], [1.308, 6.822, 20.962], [1.297, 8.558, 24.547], [8.297, 0.5, 24.501], [2.808, 0.157, 20.466], [9.999, 10.448, 20.473], [10.047, 9.704, 24.125], [3.05, 2.979, 22.741], [10.049, 2.98, 22.739], [8.296, 8.559, 24.544], [4.802, 3.31, 24.551], [1.811, 7.776, 16.641], [1.241, 9.545, 20.705], [9.984, 6.608, 18.737], [6.813, 9.311, 15.402], [4.795, 0.5, 24.497], [10.049, 8.229, 22.735], [3.049, 8.231, 22.735], [8.585, 0.745, 16.84], [8.298, 7.118, 23.02], [3.064, 5.868, 20.434], [4.61, 4.492, 20.219], [4.798, 7.118, 23.02], [3.05, 4.453, 24.127], [1.361, 1.707, 20.949], [1.299, 5.749, 24.495], [7.367, 4.73, 15.187], [6.392, 5.53, 20.485], [8.313, 6.547, 20.754], [1.654, 4.539, 19.96], [10.396, 7.249, 16.836], [9.992, 8.991, 15.886], [8.3, 3.31, 24.551], [8.203, 7.411, 17.086], [10.046, 5.701, 22.539], [8.236, 1.417, 20.799], [8.299, 1.867, 23.027], [4.863, 1.546, 20.726], [1.298, 3.307, 24.554], [3.041, 0.452, 22.54], [4.5, 9.534, 20.055], [3.049, 5.702, 22.541], [10.044, 0.451, 22.542], [1.229, 2.733, 19.154], [4.798, 8.558, 24.548], [6.546, 0.452, 22.541], [8.439, 2.552, 18.873], [1.33, 0.521, 16.282], [1.296, 0.499, 24.499], [6.55, 5.702, 22.537], [6.551, 2.98, 22.738], [3.047, 9.705, 24.125], [0.432, 3.762, 13.975], [4.493, 0.74, 16.863], [8.294, 3.446, 17.176], [3.427, 7.292, 15.74], [3.062, 7.871, 13.971], [4.519, 3.525, 11.355], [6.64, 2.137, 15.518], [10.129, 1.263, 18.882], [10.468, 5.589, 15.803], [3.405, 6.909, 18.801], [6.529, 0.496, 16.491], [10.223, 5.746, 12.62], [1.12, 4.066, 12.151], [2.878, 1.549, 16.842], [8.291, 9.346, 20.643], [0.965, 3.093, 17.18], [9.112, 5.083, 14.3], [7.051, 3.819, 19.774], [9.872, 9.2, 18.554], [4.884, 8.086, 18.836], [4.41, 8.503, 17.12], [5.453, 5.776, 12.547], [2.222, 0.802, 18.699], [3.26, 2.933, 18.313], [7.1, 7.522, 15.52], [10.176, 10.41, 17.027]]}, "structure_after_r2SCAN": {"cell_angstrom": [10.5, 10.5, 30.0], "elements": "O O O O O O O O O O Si O O Si O Si O Si Si Si O O Si O Si Si O O O O O O O O O Si Si Si Si O O O O Si Si Si Si O O O O O O Si O Si Si Si O Si Si O O O Si O O O O O O O Hf O O Hf O O O Hf Hf O Hf O Hf Hf Hf Hf O Hf O O Hf O O O Hf Hf Hf O O O O O O O O O O O O Hf Hf O Hf Hf O O O Hf O O Hf O O O O O Hf O O O O O O Hf O O Hf O O O O Hf O O O Nb O O O O O O Sc O Nb Nb O O Sc O O Nb O O O O Nb Nb", "tags": "00000010100110011001011100111000000101111111001101010010101110101011111111121122221111221121212211222221111222121122121111112121212212212211222211111111111111111111111111", "positions_angstrom": [[5.554, 1.892, 6.422], [6.562, 4.452, 5.914], [10.26, 9.547, 7.859], [0.335, 1.472, 8.978], [4.855, 10.169, 7.786], [3.696, 0.195, 5.446], [8.051, 3.737, 9.735], [0.95, 10.071, 5.532], [2.016, 9.776, 12.636], [6.982, 8.707, 7.887], [5.445, 3.518, 6.716], [5.849, 7.111, 15.203], [2.286, 2.472, 12.001], [2.313, 3.588, 6.35], [0.058, 5.784, 8.125], [3.51, 7.176, 9.808], [2.833, 5.015, 12.715], [0.138, 5.9, 6.51], [1.889, 1.726, 8.582], [7.528, 3.799, 16.342], [4.656, 7.613, 8.691], [2.04, 7.077, 9.133], [3.306, 8.761, 12.627], [7.858, 1.904, 11.574], [2.177, 0.62, 5.906], [10.296, 10.442, 9.188], [7.768, 4.428, 12.266], [0.776, 9.756, 10.308], [10.026, 3.234, 11.543], [8.821, 9.131, 5.829], [3.919, 3.954, 6.258], [5.776, 3.847, 8.306], [0.394, 7.495, 6.16], [2.238, 0.575, 7.514], [6.264, 9.827, 5.646], [5.641, 10.18, 11.62], [7.304, 8.705, 6.274], [3.668, 2.154, 11.146], [0.754, 6.148, 9.512], [6.308, 3.906, 17.417], [10.368, 8.305, 12.402], [6.5, 5.712, 10.286], [3.302, 8.069, 11.163], [4.17, 5.029, 11.79], [7.601, 5.665, 6.356], [6.919, 4.729, 9.11], [8.476, 0.427, 11.476], [4.791, 9.393, 12.751], [7.612, 5.646, 7.978], [3.901, 5.734, 10.367], [9.173, 5.46, 5.909], [9.887, 0.282, 12.296], [2.057, 3.175, 7.897], [10.387, 9.056, 6.316], [8.828, 0.038, 9.919], [5.102, 0.3, 6.302], [6.923, 5.762, 11.843], [5.566, 8.991, 8.652], [1.257, 4.9, 10.439], [0.549, 9.681, 11.922], [8.45, 3.344, 11.25], [7.103, 7.134, 5.819], [3.524, 5.58, 15.788], [1.957, 2.213, 5.483], [9.642, 6.974, 11.884], [1.336, 4.87, 6.0], [5.696, 9.476, 10.17], [7.993, 6.975, 12.0], [4.787, 1.053, 11.52], [10.05, 6.871, 10.32], [3.022, 1.686, 9.735], [7.2, 10.123, 12.084], [5.796, 2.911, 19.051], [7.308, 9.209, 18.856], [10.517, 3.68, 19.67], [1.979, 6.996, 23.034], [7.084, 6.697, 18.912], [7.234, 1.38, 18.642], [8.978, 5.63, 24.51], [10.729, 4.331, 24.139], [5.481, 1.747, 23.037], [5.481, 5.628, 24.506], [10.972, 5.508, 20.392], [3.482, 2.774, 15.324], [2.062, 4.194, 15.554], [8.88, 7.872, 19.159], [7.227, 9.58, 24.136], [7.231, 4.334, 24.137], [5.53, 6.868, 20.961], [7.223, 0.146, 20.336], [7.227, 8.107, 22.744], [8.972, 7.181, 14.412], [1.978, 1.745, 23.038], [1.989, 6.738, 20.979], [1.977, 8.436, 24.559], [8.977, 0.378, 24.514], [3.47, 0.095, 20.446], [10.7, 10.409, 20.458], [10.727, 9.582, 24.137], [3.73, 2.857, 22.753], [10.729, 2.857, 22.751], [8.976, 8.437, 24.556], [5.482, 3.187, 24.564], [2.482, 7.885, 16.757], [1.917, 9.465, 20.645], [10.661, 6.625, 18.789], [7.493, 9.437, 15.5], [5.475, 0.378, 24.509], [10.729, 8.107, 22.747], [3.729, 8.108, 22.747], [9.227, 0.967, 16.923], [8.978, 6.995, 23.032], [3.734, 5.773, 20.453], [5.281, 4.394, 20.317], [5.478, 6.996, 23.032], [3.73, 4.331, 24.139], [2.001, 1.617, 20.95], [1.979, 5.626, 24.507], [7.818, 5.108, 15.424], [7.076, 5.441, 20.49], [8.981, 6.452, 20.786], [2.308, 4.446, 20.043], [11.069, 7.412, 16.921], [10.621, 9.11, 15.887], [8.98, 3.188, 24.564], [8.844, 7.484, 17.12], [10.726, 5.578, 22.552], [8.916, 1.342, 20.765], [8.979, 1.745, 23.039], [5.542, 1.459, 20.75], [1.978, 3.185, 24.567], [3.721, 0.329, 22.552], [5.123, 9.448, 20.072], [3.729, 5.58, 22.553], [10.724, 0.329, 22.554], [1.896, 2.699, 19.148], [5.478, 8.436, 24.56], [7.226, 0.33, 22.553], [9.099, 2.518, 18.793], [1.952, 0.619, 16.298], [1.976, 0.377, 24.511], [7.23, 5.579, 22.549], [7.231, 2.858, 22.75], [3.727, 9.583, 24.137], [0.712, 3.803, 14.09], [5.135, 0.826, 16.741], [8.908, 3.657, 17.232], [3.98, 7.332, 15.671], [3.248, 7.85, 13.987], [4.536, 3.515, 11.318], [7.32, 2.415, 15.519], [10.831, 1.241, 18.866], [11.114, 5.755, 15.855], [4.084, 6.786, 18.814], [7.184, 0.714, 16.423], [10.318, 5.7, 12.647], [1.159, 4.02, 12.151], [3.527, 1.652, 16.798], [9.026, 9.272, 20.677], [1.621, 3.198, 17.189], [9.629, 5.245, 14.527], [7.702, 3.709, 19.806], [10.521, 9.218, 18.497], [5.538, 7.995, 18.871], [5.117, 8.423, 17.164], [5.456, 5.739, 12.553], [2.941, 0.813, 18.688], [3.917, 2.952, 18.311], [7.67, 7.624, 15.578], [10.802, 10.524, 17.02]]}, "run_times": ["melt and quench of 2 cells with the learned potential PET-MAD, 64 runs (170 atoms): 2,147 to 6,907 s each on 4 vCPUs (AMD EPYC, Intel Xeon).", "r²SCAN relaxation, 126 runs (170 atoms): 148 to 974 s each on 16 vCPUs (AMD EPYC, Intel Xeon).", "HSE06 single point, 4 runs (170 atoms): 543 to 800 s each on 16 vCPUs (AMD EPYC, Intel Xeon)."]}